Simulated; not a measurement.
{"formula": "CaMg2Bi2", "space_group": "P-3m1", "property": "the gap and the moments in a hybrid functional", "method": {"name": "a hybrid functional, starting from the crystal as relaxed in r²SCAN+rVV10", "program": "dft", "settings": {"hybrid": "B3LYP"}, "run_in": "B3LYP", "as_run": ["The DFT code calculated the crystal as relaxed in r²SCAN+rVV10, with no atom moved, in B3LYP, which has 20% exact exchange at every range, with parameters fitted to molecules."], "in_general": "Bands and any moments are made self-consistent in the hybrid from the ground state's magnetic order, with atoms held and without spin–orbit coupling. The less a crystal screens, the more exact exchange it needs. In our tests against 125 nonmagnetic solids' measured gaps, HSE06 was mostly nearer where PBE0 gave under 5 eV, which averaged 0.5 too wide. PBE0 was nearer above. Beyond 6.5 eV both fell short. The DFT code gives the levels and the moments, and our own scripts find the band edges among them.", "caveats": ["Spin–orbit coupling, which is left out, may narrow or close this gap. In our tests on 266 insulators with bismuth, pooled over methods from PBE and r²SCAN to hybrids and G₀W₀, it took 0.45 eV off the gap in the median, and up to 1.7."]}, "notes": ["The DFT code calculated the crystal as relaxed in r²SCAN+rVV10, with no atom moved, in B3LYP, which has 20% exact exchange at every range, with parameters fitted to molecules."], "structure": {"cell": {"a": 4.735, "c": 7.652}, "sites": [["Ca", "1a", 0, 0, 0], ["Mg", "2d", "1/3", "2/3", 0.3715], ["Bi", "2d", "1/3", "2/3", 0.7591]], "relaxed_in": "r²SCAN+rVV10", "starting_structure": "a measured one from the Crystallography Open Database"}, "values": {"band_gap_by_B3LYP_in_eV": 1.6}, "notes_on_the_results": {"notes": ["Band gap (B3LYP): 1.60 eV, direct, at Γ. Spin–orbit coupling, which is left out, may narrow or close this gap. In our tests on 266 insulators with bismuth, pooled over methods from PBE and r²SCAN to hybrids and G₀W₀, it took 0.45 eV off the gap in the median, and up to 1.7. r²SCAN+rVV10's own gap is 1.05 eV, from Γ to M, and its least direct gap is 1.15 eV."]}, "run_times": {"this_calculation": ["B3LYP single point (5 atoms, 144 k-points): 12 s on 16 vCPUs (AMD EPYC)."]}}